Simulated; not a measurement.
{"material": "amorphous Nb₀.₈Ti₀.₂O₂.₄ on monolayer WS₂", "family": "amorphous insulators on monolayer channels", "design": {"channel": "WS2", "host": "Nb", "guest": "Ti", "share": 0.2, "nitrogen": 0}, "what": "one periodic stack of amorphous Nb₀.₈Ti₀.₂O₂.₄ and monolayer WS₂, with two interfaces", "formula": "Nb24Ti6W12H8O76S24", "method": "A stack is periodic, with one perfect trigonal prismatic sheet of 12 formula units between the two faces of a film of the insulator. The film was melted and quenched alone by the learned potential PET-MAD, with every mass set to 25 u, and four hydrogens on each face, which extra anions balance (two H₂O in an oxide). Restraints kept it within 21 Å, the anions apart, and each hydrogen on an anion near its face. That potential, with D3's dispersion, laid the sheet on the film and set the stack's height. Then r²SCAN+rVV10 relaxed its atoms for up to about eight steps at Γ, and r²SCAN at one other k-point lined up the sheet and the film's middle by the potentials at their atoms. The insulator's edges are medians over 6 cells of the glass alone, which PET-MAD quenched and r²SCAN relaxed. They are from PBE0 with 1/ε∞ of exact exchange, in one snapshot of PET-MAD's zero-point and 300 K vibrations. The sheet is cut from the 2H crystal, as r²SCAN+rVV10 relaxes that. Its edges are the free sheet's in HSE06, each moved as spin–orbit coupling moves r²SCAN's. The code is our DFT code, but for the crystal, the spin–orbit shifts and the glass's ε∞, which are VASP's.", "check_against_measurements": {"summary": "This method failed its check, against 20 barriers for holes by photoemission on MoS₂ and WS₂ of one or more layers. A change of insulator was 1.31 eV off (root mean square), where 0.5 was allowed and predicting no change gives 1.28. The values were 1.0 eV off, and the worst, one each of TiO₂ and ZnO, 2.5 eV. Three changes of channel on silica were 0.95 eV off, against 0.57. Six conduction edges by internal photoemission were from 0.4 eV too low to 1.4 eV too high. These figures are from before hydrogen was tethered to the anions in the melt. The channel's gap, which the barrier for electrons subtracts, is unchecked, as are the density, the permittivity and the bonds.", "properties": {}}, "caveats": ["The barriers rest on the dipoles of the film's faces, which the potential and the assumed amount of hydrogen set, and the standard errors leave that out. The potential feels no long-range field, and nothing keeps a film unpolarised. So a stack's barriers are for the film's middle, between faces whose own can differ by 2 eV. An insulator that is grown on a sheet may meet it quite differently, and its screening of the sheet's gap isn't included.", "A stack has a gap if r²SCAN gives it over 0.3 eV at its one k-point. The others are averaged in, and the mean is unsound if they are the majority.", "By our own rule, a cell is partly crystallised if its cations' strongest Bragg peak is over half a perfect crystal's. Glassy ones have 0.15 to 0.4 of it, and some lie between.", "The hybrid's gaps of these glasses can miss those of real films by about 2 eV either way. Silica's is 9.9 eV against a measured 8.9 (Afanas'ev and Stesmans, 2000).", "The quick quench leaves defects in some films, such as molecules of water, or silicon with under four anions."], "this_stack": {"electron_barrier_ev": -0.195, "hole_barrier_ev": 3.4, "r2scan_gap_at_one_k_point_ev": 1.491}, "mean_of_all_stacks": {"electron_barrier_ev": -0.095, "hole_barrier_ev": 3.3, "percent_with_a_gap": 100.0}, "partly_crystallised": false, "strongest_bragg_peak_of_the_cations": 0.369, "closest_pair_across_without_hydrogen": {"atoms": "S–O", "angstrom": 2.88}, "hydrogens_on_no_anion": 0, "oxygens_with_two_or_more_hydrogens": 2, "quench_ps": 14.1, "structure_from_learned_potential": {"lattice_angstrom": [[10.97, 0.0, 0.0], [-5.485, 9.5, 0.0], [0.0, 0.0, 24.88]], "sites_fractional": [["W", 0.1626, 0.6502, 0.0655], ["S", 0.8296, 0.3173, 0.0016], ["S", 0.8302, 0.3203, 0.1251], ["W", 0.3295, 0.9845, 0.0646], ["S", 0.9982, 0.6519, 0.0017], ["S", 0.9948, 0.651, 0.1271], ["W", 0.1626, 0.1511, 0.0645], ["S", 0.8293, 0.8177, 0.0014], ["S", 0.8289, 0.8179, 0.1268], ["W", 0.3295, 0.4837, 0.065], ["S", 0.996, 0.1511, 0.0016], ["S", 0.9949, 0.1508, 0.1271], ["W", 0.496, 0.8171, 0.0646], ["S", 0.1635, 0.4845, 0.0025], ["S", 0.1623, 0.4836, 0.128], ["W", 0.4959, 0.3179, 0.0644], ["S", 0.1639, 0.9848, 0.0017], ["S", 0.1628, 0.9845, 0.1272], ["W", 0.6623, 0.6504, 0.0641], ["S", 0.3294, 0.3177, 0.0017], ["S", 0.3295, 0.3171, 0.1276], ["W", 0.8288, 0.9843, 0.0642], ["S", 0.495, 0.6504, 0.0017], ["S", 0.4968, 0.6516, 0.1274], ["W", 0.6619, 0.1505, 0.0641], ["S", 0.3278, 0.8155, 0.0031], ["S", 0.3303, 0.8186, 0.1278], ["W", 0.8293, 0.4858, 0.0635], ["S", 0.4957, 0.1515, 0.0019], ["S", 0.4968, 0.1517, 0.1272], ["W", 0.9963, 0.8181, 0.0642], ["S", 0.6619, 0.4836, 0.001], ["S", 0.6632, 0.4844, 0.1268], ["W", 0.9972, 0.3177, 0.0644], ["S", 0.6615, 0.9839, 0.0013], ["S", 0.6627, 0.9849, 0.1269], ["O", 0.2706, 0.506, 0.749], ["O", 0.5225, 0.5045, 0.547], ["O", 0.6713, 0.3898, 0.4138], ["O", 0.5298, 0.5757, 0.7108], ["O", 0.4052, 0.3397, 0.3675], ["Nb", 0.0852, 0.8199, 0.5559], ["O", 0.6626, 0.8103, 0.3354], ["O", 0.1532, 0.3503, 0.4007], ["O", 0.9814, 0.1244, 0.6279], ["O", 0.4389, 0.8608, 0.3952], ["Ti", 0.3754, 0.3457, 0.5758], ["Nb", 0.5814, 0.9386, 0.4497], ["O", 0.9877, 0.1097, 0.754], ["O", 0.615, 0.8223, 0.7447], ["O", 0.7251, 0.1929, 0.5946], ["Nb", 0.6192, 0.9635, 0.5712], ["O", 0.3331, 0.9457, 0.713], ["Nb", 0.3414, 0.4356, 0.4164], ["O", 0.4726, 0.1702, 0.4576], ["O", 0.0292, 0.9305, 0.5035], ["O", 0.5296, 0.8323, 0.8395], ["O", 0.2133, 0.7874, 0.5989], ["O", 0.8103, 0.5966, 0.7123], ["O", 0.7375, 0.0595, 0.411], ["O", 0.0491, 0.8636, 0.7232], ["O", 0.5448, 0.1622, 0.3514], ["O", 0.8141, 0.3927, 0.782], ["Nb", 0.8771, 0.0911, 0.696], ["O", 0.9544, 0.6661, 0.6174], ["Nb", 0.1223, 0.3268, 0.7632], ["O", 0.5663, 0.3824, 0.7609], ["O", 0.4174, 0.7274, 0.6833], ["Nb", 0.8752, 0.4973, 0.5728], ["O", 0.4832, 0.8224, 0.5174], ["Nb", 0.9057, 0.7627, 0.6716], ["O", 0.8674, 0.2566, 0.3396], ["O", 0.9995, 0.4415, 0.594], ["Nb", 0.5778, 0.373, 0.4779], ["O", 0.3518, 0.6781, 0.2817], ["O", 0.6624, 0.5523, 0.3386], ["O", 0.7338, 0.1686, 0.2294], ["O", 0.1311, 0.5845, 0.8872], ["O", 0.4884, 0.3396, 0.875], ["Nb", 0.9995, 0.977, 0.4175], ["O", 0.6343, 0.7951, 0.4534], ["Ti", 0.5147, 0.658, 0.5103], ["O", 0.1549, 0.6869, 0.7028], ["O", 0.263, 0.9319, 0.5162], ["O", 0.4556, 0.3432, 0.6416], ["O", 0.4248, 0.9651, 0.907], ["O", 0.4831, 0.2402, 0.5532], ["Nb", 0.9911, 0.0607, 0.5492], ["O", 0.964, 0.0957, 0.4642], ["O", 0.3189, 0.7563, 0.7939], ["O", 0.2172, 0.156, 0.5519], ["O", 0.5908, 0.2449, 0.6898], ["Nb", 0.6942, 0.1873, 0.3033], ["O", 0.4438, 0.6052, 0.3759], ["O", 0.0241, 0.6618, 0.8051], ["O", 0.9864, 0.0706, 0.3622], ["O", 0.0332, 0.3687, 0.8159], ["Ti", 0.574, 0.3422, 0.35], ["Nb", 0.3133, 0.8154, 0.6627], ["O", 0.2613, 0.4062, 0.6063], ["Nb", 0.6181, 0.7644, 0.6648], ["Nb", 0.4459, 0.3883, 0.8151], ["O", 0.4797, 0.5754, 0.8224], ["O", 0.7205, 0.4275, 0.6223], ["Nb", 0.1603, 0.8076, 0.7627], ["Nb", 0.4292, 0.9499, 0.8385], ["Ti", 0.9484, 0.4821, 0.831], ["O", 0.686, 0.3503, 0.2889], ["O", 0.9186, 0.3384, 0.4527], ["Ti", 0.6694, 0.2363, 0.7552], ["O", 0.002, 0.9041, 0.6025], ["O", 0.9821, 0.6517, 0.52], ["O", 0.5665, 0.1244, 0.8104], ["O", 0.6872, 0.9673, 0.6491], ["O", 0.7018, 0.6562, 0.6378], ["O", 0.0298, 0.3085, 0.6921], ["O", 0.8296, 0.8823, 0.6893], ["Nb", 0.5725, 0.2036, 0.6136], ["O", 0.5519, 0.7527, 0.5922], ["Nb", 0.2938, 0.1003, 0.4862], ["O", 0.8647, 0.7845, 0.4042], ["Nb", 0.9374, 0.2296, 0.4088], ["O", 0.2508, 0.2766, 0.7969], ["O", 0.5809, 0.5502, 0.4496], ["Ti", 0.0746, 0.3279, 0.6112], ["O", 0.2548, 0.3994, 0.2776], ["Nb", 0.4881, 0.8048, 0.3289], ["Nb", 0.6691, 0.6794, 0.3847], ["Nb", 0.4451, 0.6868, 0.7712], ["O", 0.4722, 0.9984, 0.6145], ["O", 0.6284, 0.0696, 0.5078], ["O", 0.564, 0.973, 0.2944], ["O", 0.7916, 0.9685, 0.5508], ["O", 0.0377, 0.25, 0.5441], ["O", 0.2566, 0.9446, 0.8174], ["O", 0.197, 0.0427, 0.4197], ["Nb", 0.6136, 0.469, 0.687], ["O", 0.3509, 0.5554, 0.4806], ["O", 0.8433, 0.4541, 0.8905], ["O", 0.7408, 0.4157, 0.5166], ["O", 0.7601, 0.1479, 0.7303], ["O", 0.3612, 0.318, 0.4768], ["H", 0.7695, 0.2497, 0.2062], ["H", 0.311, 0.5742, 0.2806], ["H", 0.3093, 0.3747, 0.3014], ["H", 0.1592, 0.3401, 0.2896], ["H", 0.1226, 0.6455, 0.9133], ["H", 0.7417, 0.4096, 0.8905], ["H", 0.215, 0.6433, 0.8663], ["H", 0.6225, 0.8602, 0.8525]]}, "structure_after_r2scan": {"lattice_angstrom": [[10.97, 0.0, 0.0], [-5.485, 9.5, 0.0], [0.0, 0.0, 24.88]], "sites_fractional": [["W", 0.1716, 0.6427, 0.0665], ["S", 0.8387, 0.3097, 0.0026], ["S", 0.8391, 0.3125, 0.1269], ["W", 0.3387, 0.9769, 0.0658], ["S", 0.0065, 0.6446, 0.0026], ["S", 0.0041, 0.6437, 0.1286], ["W", 0.1718, 0.1434, 0.0658], ["S", 0.8385, 0.8104, 0.0025], ["S", 0.8387, 0.8107, 0.1286], ["W", 0.3387, 0.4768, 0.0663], ["S", 0.0055, 0.1435, 0.0025], ["S", 0.0046, 0.1429, 0.1289], ["W", 0.5049, 0.8097, 0.0659], ["S", 0.1727, 0.4765, 0.0032], ["S", 0.1716, 0.4761, 0.1294], ["W", 0.5053, 0.3105, 0.066], ["S", 0.1729, 0.9776, 0.0025], ["S", 0.1719, 0.9769, 0.1288], ["W", 0.6718, 0.6436, 0.0656], ["S", 0.3386, 0.3105, 0.0029], ["S", 0.3385, 0.3097, 0.1292], ["W", 0.8381, 0.977, 0.0655], ["S", 0.5045, 0.6431, 0.0028], ["S", 0.5058, 0.6438, 0.1291], ["W", 0.671, 0.1429, 0.0655], ["S", 0.3372, 0.8083, 0.0036], ["S", 0.3385, 0.8102, 0.1293], ["W", 0.8382, 0.4781, 0.0649], ["S", 0.505, 0.1445, 0.0029], ["S", 0.5055, 0.1437, 0.1291], ["W", 0.0057, 0.8111, 0.0655], ["S", 0.6706, 0.4768, 0.0022], ["S", 0.6725, 0.4776, 0.1287], ["W", 0.0061, 0.3099, 0.0657], ["S", 0.6707, 0.9762, 0.0024], ["S", 0.6717, 0.9767, 0.1287], ["O", 0.2707, 0.5128, 0.7509], ["O", 0.5201, 0.5085, 0.5455], ["O", 0.6693, 0.3952, 0.4106], ["O", 0.5303, 0.5771, 0.71], ["O", 0.3991, 0.3393, 0.3649], ["Nb", 0.0826, 0.8189, 0.5531], ["O", 0.6552, 0.8153, 0.3344], ["O", 0.1466, 0.3489, 0.4027], ["O", 0.9793, 0.1249, 0.6272], ["O", 0.4316, 0.8619, 0.396], ["Ti", 0.3755, 0.3467, 0.574], ["Nb", 0.5742, 0.9381, 0.45], ["O", 0.9862, 0.1132, 0.7549], ["O", 0.618, 0.8253, 0.7467], ["O", 0.7284, 0.2019, 0.5926], ["Nb", 0.6142, 0.9622, 0.5725], ["O", 0.3336, 0.9519, 0.7136], ["Nb", 0.3377, 0.4352, 0.4134], ["O", 0.4704, 0.172, 0.4551], ["O", 0.0188, 0.925, 0.5031], ["O", 0.525, 0.8421, 0.8398], ["O", 0.2127, 0.8064, 0.6011], ["O", 0.8131, 0.5953, 0.7075], ["O", 0.732, 0.0637, 0.4139], ["O", 0.0448, 0.8629, 0.7206], ["O", 0.5402, 0.165, 0.3518], ["O", 0.8176, 0.3982, 0.7805], ["Nb", 0.8773, 0.095, 0.6966], ["O", 0.9475, 0.665, 0.6119], ["Nb", 0.1239, 0.331, 0.7635], ["O", 0.5712, 0.3887, 0.7587], ["O", 0.4188, 0.7353, 0.6878], ["Nb", 0.8755, 0.4941, 0.5693], ["O", 0.4822, 0.8197, 0.5174], ["Nb", 0.905, 0.7664, 0.6675], ["O", 0.8612, 0.2639, 0.3458], ["O", 0.0026, 0.4449, 0.5945], ["Nb", 0.5752, 0.375, 0.4743], ["O", 0.3363, 0.6815, 0.2837], ["O", 0.654, 0.5544, 0.3353], ["O", 0.757, 0.1762, 0.2353], ["O", 0.1294, 0.5848, 0.887], ["O", 0.4934, 0.3467, 0.8711], ["Nb", 0.9918, 0.976, 0.417], ["O", 0.6303, 0.7961, 0.4514], ["Ti", 0.5093, 0.6556, 0.5068], ["O", 0.1544, 0.6904, 0.7023], ["O", 0.2587, 0.9306, 0.5127], ["O", 0.4578, 0.3443, 0.639], ["O", 0.4114, 0.9702, 0.9057], ["O", 0.4806, 0.2424, 0.5506], ["Nb", 0.9856, 0.0594, 0.5492], ["O", 0.9569, 0.0933, 0.4651], ["O", 0.3134, 0.7627, 0.7944], ["O", 0.2157, 0.1552, 0.5497], ["O", 0.5958, 0.2526, 0.6878], ["Nb", 0.694, 0.1874, 0.3048], ["O", 0.4369, 0.6068, 0.3737], ["O", 0.0195, 0.6632, 0.8053], ["O", 0.976, 0.0705, 0.3631], ["O", 0.0317, 0.3689, 0.8161], ["Ti", 0.5691, 0.3419, 0.3465], ["Nb", 0.3137, 0.8225, 0.6642], ["O", 0.2608, 0.4056, 0.6061], ["Nb", 0.6178, 0.7696, 0.6673], ["Nb", 0.45, 0.3978, 0.8124], ["O", 0.4823, 0.5841, 0.8222], ["O", 0.7201, 0.4319, 0.6184], ["Nb", 0.153, 0.8074, 0.763], ["Nb", 0.4225, 0.9578, 0.8377], ["Ti", 0.9474, 0.482, 0.8319], ["O", 0.6817, 0.3473, 0.2872], ["O", 0.9148, 0.3379, 0.4598], ["Ti", 0.6699, 0.2431, 0.7547], ["O", 0.0023, 0.9062, 0.602], ["O", 0.9913, 0.6477, 0.5176], ["O", 0.563, 0.1332, 0.8092], ["O", 0.6882, 0.9727, 0.6503], ["O", 0.7016, 0.6637, 0.6363], ["O", 0.0332, 0.3106, 0.6919], ["O", 0.8301, 0.886, 0.6892], ["Nb", 0.5746, 0.2109, 0.6117], ["O", 0.5409, 0.7582, 0.5968], ["Nb", 0.2921, 0.1023, 0.4847], ["O", 0.8571, 0.7844, 0.4023], ["Nb", 0.9334, 0.2341, 0.4133], ["O", 0.2543, 0.2819, 0.7953], ["O", 0.5724, 0.5505, 0.4464], ["Ti", 0.0748, 0.3286, 0.6112], ["O", 0.2405, 0.4039, 0.2809], ["Nb", 0.4785, 0.8069, 0.329], ["Nb", 0.6624, 0.6815, 0.3816], ["Nb", 0.4434, 0.6953, 0.773], ["O", 0.4767, 0.0042, 0.6152], ["O", 0.6156, 0.0664, 0.5096], ["O", 0.555, 0.9765, 0.2954], ["O", 0.7868, 0.9667, 0.5512], ["O", 0.0381, 0.25, 0.5435], ["O", 0.2485, 0.9489, 0.8155], ["O", 0.1901, 0.0452, 0.4194], ["Nb", 0.6173, 0.474, 0.6848], ["O", 0.3457, 0.5548, 0.4783], ["O", 0.8365, 0.4463, 0.8893], ["O", 0.7366, 0.4229, 0.5138], ["O", 0.7609, 0.1531, 0.7301], ["O", 0.3596, 0.3197, 0.475], ["H", 0.7763, 0.239, 0.2049], ["H", 0.296, 0.5774, 0.2828], ["H", 0.2936, 0.3661, 0.2982], ["H", 0.1435, 0.3386, 0.2896], ["H", 0.1173, 0.6348, 0.9168], ["H", 0.7352, 0.4059, 0.8907], ["H", 0.215, 0.6512, 0.8685], ["H", 0.6141, 0.8675, 0.8562]]}, "definitions": "The barrier for holes is the channel's valence edge less the insulator's, and that for electrons is the insulator's conduction edge less the channel's. By our own rule, the glass's valence edge passes over one filled level for every 20 anions, which in oxides usually puts it 0.2 to 0.7 eV under the highest, and with nitrogen can put it further. Its conduction edge passes over up to as many empty levels that are spread over fewer than ten atoms.", "run_times": ["r²SCAN and HSE06 on the channel in our DFT code, 2 runs (3 to 12 atoms): 22 to 28 s each on 16 vCPUs (AMD EPYC, Intel Xeon).", "melt, quench and vibrations of the glass with PET-MAD, 6 runs (102 atoms): 1,759 to 2,333 s each on 4 vCPUs (AMD EPYC).", "r²SCAN relaxation of the glass in our DFT code, 6 runs (102 atoms): 398 to 823 s each on 16 vCPUs (AMD EPYC).", "levels of the glass in our DFT code, once with HSE06 and twice with dielectric-dependent PBE0, 6 runs (102 atoms): 441 to 710 s each on 16 vCPUs (AMD EPYC).", "melt and quench of the film with PET-MAD, 16 runs (114 atoms): 836 to 2,286 s each on 4 vCPUs (AMD EPYC, Intel Xeon).", "relaxation of the sheet on the film with PET-MAD and D3, 16 runs (150 atoms): 235 to 990 s each on 4 vCPUs (AMD EPYC, Intel Xeon).", "r²SCAN+rVV10 relaxation of the stack in our DFT code, 16 runs (150 atoms): 60 to 110 s each on 16 vCPUs (AMD EPYC)."]}